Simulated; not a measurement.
{"formula": "Cs2NbF6", "space_group": "P-3m1", "property": "orbital make-up of the electronic states", "method": {"name": "r²SCAN, with Löwdin's projections of the states", "program": "our DFT code", "known_error": "In our tests on 61 crystals, our DFT code and VASP agreed within 0.05 eV on a centre and 1 point on a share nine times in ten, but another choice of orbitals often changes a share by 10 to 60% of itself, and typically moves a centre by 0.1 eV, or by 0.3 for an early metal's d and 0.7 for a metal's p."}, "notes": ["Our DFT code projects the states on free atoms' orbitals, made orthogonal by Löwdin's method, and our own script averages over energy, so counts and shares are approximate.", "A shell's centre is the mean energy of the middle 80% of its filled states, over all its element's atoms, and its marks are the means around their 10% and 90% points. Its count includes its share of the bonds, so a formally empty shell has one too.", "What a shell has below the lowest energy that is counted, as in the 2s bands of N, O and F, is left out, so its count can be short.", "Energies are from the valence-band top, and states are counted down to −12 eV, or −17 for Cs 5p. A shell may have gaps between its marks, so its centre is a mean and needn't be a level. Weight in a distant band can pull a mark far out, and the centre too.", "The shares of the highest filled and the lowest empty state are means over any states that are degenerate with them. Those within 0.3 eV can differ, since a flatter band nearby can outweigh that state.", "The rest of the states lies in shells that aren't named, such as most elements' outer s, or in no orbital, as between the atoms. Most metals' empty p shells aren't projected on, so their neighbours' counts and shares take in part of that weight.", "The empty d shell of Cs isn't projected on, so the other atoms' shares take in part of that weight.", "These states are calculated without spin–orbit coupling, which would split Cs 5p.", "The remaining notes are on the crystal's structure and ground state.", "r²SCAN can choose the wrong magnetic order, or give one to a crystal that really has none."], "caution": "The crystal's structure or ground state is in some doubt; see the notes after the results.", "values": {"filled_shells": {"Cs 5p": {"electrons_per_atom": 5.9, "centre_eV": -9.23, "lower_mark_eV": -9.6, "upper_mark_eV": -7.7}, "Nb 4d": {"electrons_per_atom": 2.5, "centre_eV": -5.63, "lower_mark_eV": -8.3, "upper_mark_eV": 0.0}, "F 2p": {"electrons_per_atom": 5.6, "centre_eV": -6.36, "lower_mark_eV": -7.9, "upper_mark_eV": -5.5}}, "shares_within_0.3_eV_of_the_valence_band_top_percent": {"Nb 4d": 74, "F 2p": 20, "the rest": 6}, "shares_within_0.3_eV_of_the_conduction_band_bottom_percent": {"Nb 4d": 76, "F 2p": 19, "the rest": 5}, "shares_of_the_highest_filled_state_percent": {"Nb 4d": 74, "F 2p": 20, "the rest": 6}, "shares_of_the_lowest_empty_state_percent": {"Nb 4d": 75, "F 2p": 19, "the rest": 6}}, "structure": {"cell": {"a": 6.422, "c": 4.855}, "sites": [["Cs", "2d", "1/3", "2/3", 0.3003], ["Nb", "1a", 0, 0, 0], ["F", "6i", 0.1532, 0.8468, 0.7888]], "relaxed_in": "r²SCAN", "starting_structure": "a calculated one from the Materials Project"}, "ground_state": {"method": "r²SCAN", "program": "our DFT code", "energy_above_hull_meV_per_atom": 0, "magnetic_order": "antiferromagnetic", "kind_of_order_is_decided_in_this_method": false}, "notes_on_the_results": {"notes": ["The highest energy at which Cs 5p holds most of the states is −8.89 eV, and the next band begins 0.85 eV above that.", "The remaining notes are on the crystal's structure and ground state.", "Learned potentials relaxed some other structures of this formula and put them higher, and DFT didn't calculate them, so one may still be lower.", "The magnetic order is undecided, since the lowest states are too close to rank with confidence.", "The gap depends on the order: in r²SCAN and on the same k-points, another state, with a net moment of 1.0 μB per formula unit, has a gap that is 0.08 eV narrower.", "Without a U, the gap in r²SCAN of a compound with moments on an open d shell can be several times too narrow."]}, "run_times": {"this_property": ["Our DFT code, r²SCAN single point with density of states (18 atoms, 108 k-points, 600-point k-mesh for the density of states, spin-polarised): 25 s on 16 vCPUs (AMD EPYC)."]}}